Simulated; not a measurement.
{"formula": "K2LiNbO4", "space_group": "C2/m", "property": "Bader charges", "method": {"name": "r²SCAN, with Bader's analysis of the density", "program": "our DFT code", "known_error": "In our tests on over 100 crystals, our DFT code's and VASP's mean charges of an element differed by 0.01 e in the median, and by about 0.3 e at most, in perchlorates, where our DFT code's match a calculation with all the electrons."}, "notes": ["A Bader charge is not an oxidation state: in a salt it's usually smaller, and in an alloy it also counts how the atoms share the space.", "Our own script averages the atoms' charges, and gives any maximum of the density on a bond between two like atoms of a non-metal or metalloid to those atoms.", "The remaining notes are on the crystal's structure and ground state.", "In a wide-gap oxide of Ti, V, Nb, Ta, Mo or W, the gap in r²SCAN is typically 0 to 15% below the measured edge of absorption, by our tests."], "caution": "The crystal's structure or ground state is in some doubt; see the notes after the results.", "values": {"mean_charges_e": {"K": 0.85, "Li": 0.9, "Nb": 2.63, "O": -1.3}, "mean_basin_volumes_Å3": {"K": 20.4, "Li": 3.1, "Nb": 12.0, "O": 19.7}}, "structure": {"cell": {"a": 8.389, "b": 7.797, "c": 8.239, "beta": 89.21}, "sites": [["K", "4g", 0, 0.2233, 0], ["K", "4i", 0.2629, 0, 0.28], ["Li", "4h", 0, 0.1756, 0.5], ["Nb", "4i", 0.3125, 0, 0.7242], ["O", "4i", 0.1489, 0, 0.577], ["O", "4i", 0.2459, 0, 0.9417], ["O", "8j", 0.0606, 0.308, 0.3057]], "relaxed_in": "r²SCAN", "starting_structure": "a calculated one from the Open Quantum Materials Database"}, "ground_state": {"method": "r²SCAN", "program": "our DFT code", "energy_above_hull_meV_per_atom": 7, "magnetic_order": "none"}, "notes_on_the_results": {"notes": ["The remaining notes are on the crystal's structure and ground state.", "The crystal's relaxation moved far from the starting structure."]}, "run_times": {"this_property": ["Our DFT code, r²SCAN single point with Bader charges (16 atoms, 150 k-points): 11 s on 16 vCPUs (Intel Xeon)."]}}